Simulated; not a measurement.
{"formula": "CoO2", "space_group": "C2/m", "property": "electric field gradients and quadrupole couplings", "method": {"name": "r²SCAN+U+rVV10 (U = 2.3 eV on Co)", "program": "dft", "known_error": "In our tests on 74 crystals, none a known magnet or with a U, 83 quadrupole couplings lay typically 10% from the measured ones, but small ones can be far off, and in four salts with nearly degenerate d orbitals Fe's Mössbauer splittings were mostly 1.6 to 3 times too large."}, "notes": ["The gradients are for atoms at rest. Vzz is the tensor's principal value of largest size. A coupling is the size of eQVzz/h, for the isotope's tabulated quadrupole moment Q (Stone, IAEA, INDC(NDS)-0833, 2021).", "The gradients are those of the magnetic state, whose order, uneven filling of the orbitals or slight distortion can give a site a gradient or an asymmetry that the structure's symmetry forbids. Where it makes a site's atoms differ, the largest is given. An NQR line leaves out the hyperfine field of that order, which would split it.", "The remaining notes are on the crystal's structure and ground state.", "In our tests on oxides, the gap in r²SCAN with a U missed measured ones by 0.5 eV on average, and was about as often too wide as too narrow.", "r²SCAN+U+rVV10 can choose the wrong magnetic order, or give one to a crystal that really has none."], "caution": "The crystal's structure or ground state is in some doubt; see the notes after the results.", "structure": {"cell": {"a": 4.895, "b": 2.783, "c": 4.68, "beta": 111.01}, "sites": [["Co", "2a", 0, 0, 0], ["O", "4i", 0.2597, 0, 0.7871]], "relaxed_in": "r²SCAN+U+rVV10 (U = 2.3 eV on Co)", "starting_structure": "a calculated one from the Materials Project"}, "values": {"sites": {"Co": {"Vzz_1e21_V_per_m2": 12.5, "asymmetry": 0.79, "Vzz_axis": "at 58° to its shortest bond (to O)", "isotope": "59Co", "quadrupole_coupling_size_MHz": 126, "highest_NQR_line_MHz": 25.3}, "O": {"Vzz_1e21_V_per_m2": -2.58, "asymmetry": 0.0, "isotope": "17O", "quadrupole_coupling_size_MHz": 1.6, "highest_NQR_line_MHz": 0.479}}}, "ground_state": {"method": "r²SCAN+U+rVV10", "program": "dft", "energy_above_hull_meV_per_atom": 200, "magnetic_order": "antiferromagnetic"}, "notes_on_the_results": {"notes": ["By Löwdin's projections, Co's d orbitals hold 7.06 electrons, and dxy + dx²−y² − (dxz + dyz)/2 − dz² is +0.33, with z along the axis of Vzz. These counts move charge from anions to cations, so they compare only between sites with like neighbours, and to about 0.03 electron. A positive imbalance makes Vzz more positive, but uneven p orbitals, which aren't counted, often outweigh it.", "The remaining notes are on the crystal's structure and ground state.", "The crystal's structure is within 0.1 Å of space group R-3m.", "The crystal's relaxation began in space group P-1 with 12 atoms in the primitive cell, and ended within 0.03 Å of the higher symmetry of space group C2/m.", "Another structure of this formula, one from our own calculations in space group Pnnm, lies 85 meV per atom below the crystal.", "Another structure of this formula, in space group C2/m, lies 52 meV per atom below the crystal.", "The electrons with a U may settle in several states, and this is the lowest that a search found in this cell."]}, "run_times": {"this_property": ["r²SCAN+U+rVV10 single point with electric field gradients (24 atoms, 196 k-points, spin-polarised): 76 s on 16 vCPUs (AMD EPYC).", "r²SCAN+U+rVV10 single point (24 atoms, 196 k-points, spin-polarised): 1.8 min on 16 vCPUs (Intel Xeon).", "Together these used 48 vCPU-minutes."]}}